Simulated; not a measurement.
{"formula": "Ti2AlC", "space_group": "P6_3/mmc", "property": "sound speeds, the Debye temperature, and rough estimates of the thermal conductivity", "method": {"name": "Christoffel's equation for sound, starting from the crystal as relaxed in optB88-vdW", "program": "VASP 6.6.1", "run_in": "optB88-vdW", "by_quantity": ["Debye temperature, longitudinal speed of sound, transverse speed of sound: optB88-vdW, from the elastic constants"], "in_general": "The elastic constants, from strained cells in the ground state's own method, give the speeds and the Debye temperature. Cahill's model gives the conductivity of a glass, and Slack's formula a rough one for the crystal, with no scattering calculated and the anharmonicity guessed from Poisson's ratio. In our test on 51 measured crystals, with r²SCAN's elastic constants, Slack's was typically off by a factor of 2.6, either way. The ground state's own program gives the stresses. Our own scripts fit the elastic constants to them, and apply the published formulas."}, "values": {"longitudinal_sound_speed_of_a_polycrystal_in_km/s": 8.47, "shear_sound_speed_of_a_polycrystal_in_km/s": 5.29, "Debye_mean_of_the_sound_speeds_in_km/s": 5.83, "highest_sound_speed_in_any_direction_in_km/s": 8.65, "lowest_sound_speed_in_any_direction_in_km/s": 5.18, "acoustic_impedance_of_a_polycrystal_in_MRayl": 34.0, "Debye_temperature_from_the_elastic_constants_in_K": 721, "least_lattice_thermal_conductivity_at_300_K_by_Cahill's_model_in_W/(m_K)": 1.37, "lattice_thermal_conductivity_at_300_K_by_Slack's_formula_in_W/(m_K)": null}, "structure": {"cell": {"a": 3.068, "c": 13.678}, "sites": [["Ti", "4f", "1/3", "2/3", 0.5838], ["Al", "2c", "1/3", "2/3", 0.25], ["C", "2a", 0, 0, 0]], "relaxed_in": "optB88-vdW", "starting_structure": "a calculated one from the Materials Project"}, "notes_on_the_results": {"notes": ["Sound, from the elastic constants by VASP's optB88-vdW: in a polycrystal 8.47 km/s lengthwise and 5.29 in shear, from a bulk modulus of 138 GPa, a shear modulus of 112 GPa and a density of 4.01 g/cm³. Its acoustic impedance is 34.0 MRayl.", "The three waves' speeds in km/s are 8.65, 5.45 and 5.18 along a; 8.20, 5.18 and 5.18 along c. Over all directions they range from 5.18 to 8.65.", "Debye temperature: 721 K, from a mean speed of 5.83 km/s, which is over the single crystal's directions and weights the slowest waves most.", "Cahill's model gives 1.37 W/(m K) at 300 K for the conductivity that its lattice would have as a glass, which is roughly the least that it could have.", "In optB88-vdW it is a metal, whose electrons carry and scatter heat, so Slack's estimate is left out."]}, "run_times": {"this_calculation": ["The learned potential PET-OMat, finite-difference Hessian to precondition DFT's relaxation, 4 runs (8 atoms): 6 to 7 s each on 4 vCPUs (AMD EPYC), summing to 25 s.", "VASP, optB88-vdW relaxation in a fixed cell for the elastic constants, 4 runs (8 atoms, 2,420 k-points, 3 steps): 7.5 to 22 min each on 16 vCPUs, summing to 56 min.", "Together these used 15 vCPU-hours."]}}